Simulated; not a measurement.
{"formula": "CaPdP2O7", "space_group": "Imma", "property": "band gap", "method": {"name": "HSE06, without phonons or spin–orbit coupling, but for the values that name the coupling", "program": "dft", "known_error": "We have no test on such crystals, and in our tests on nine compounds of Pd, Pt or Ir without moments, none an oxide, fluoride or chloride, HSE06 missed the measured gap by 0.3 eV on average, either way."}, "notes": ["Coordinates of k are in the reciprocal axes of the conventional cell."], "structure": {"cell": {"a": 5.874, "b": 12.962, "c": 7.26}, "sites": [["Ca", "4a", 0, 0, 0], ["Pd", "4c", 0.25, 0.25, 0.25], ["P", "8h", 0, 0.1398, 0.5616], ["O", "4e", 0, 0.25, 0.6633], ["O", "8h", 0, 0.0574, 0.7031], ["O", "16j", 0.2191, 0.1374, 0.4434]], "relaxed_in": "r²SCAN", "starting_structure": "a calculated one from the Materials Cloud three-dimensional crystals database, as copied in the data set Massive Atomic Diversity"}, "values": {"band_gap_eV": 2.37, "gap_type": "indirect, but nearly direct", "valence_top_at": "zone-boundary point k = (0, 1, 0)", "conduction_bottom_at": "zone-boundary point k = (0, 0.5, 0.5)", "least_direct_gap_eV": 2.39, "least_direct_gap_at": "zone-boundary point k = (0, 0.5, 0.5)", "band_gap_with_spin_orbit_eV": 2.37}, "ground_state": {"method": "r²SCAN", "program": "dft", "energy_above_hull_meV_per_atom": 0, "band_gap_eV": 0.77, "magnetic_order": "none"}, "notes_on_the_results": {"notes": ["Spin–orbit coupling doesn't change the gap in r²SCAN on this structure, and so is taken not to change HSE06's."]}, "run_times": {"this_property": ["HSE06 single point with band energies (22 atoms, 75 k-points, bands at 2 k-points): 2.1 min on 16 vCPUs (AMD EPYC).", "r²SCAN+SOC single point with band energies (22 atoms, 72 k-points, with a search for the band edges): 7.0 min on 16 vCPUs (AMD EPYC).", "Together these used 2.4 vCPU-hours.", "Of these, the runs added for a study of the band edges with spin–orbit coupling used 1.9 vCPU-hours."]}}